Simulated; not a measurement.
{"formula": "Cs2BaPb4", "space_group": "Cmcm", "property": "relaxed structure and formation energy", "method": {"name": "r²SCAN", "program": "our DFT code", "known_error": "On alloys and other crystals with few anions or none in our tests, it missed measured formation enthalpies by 0.05 eV per atom and volumes by 1.5% on average. Its competing phases and elements may have used any of our builds. Put on one zero, their energies agreed within 0.13 meV per atom in nine of ten, but about one magnetic run in fifty ended in another state."}, "notes": ["A learned potential took the relaxation's first steps, and DFT finished it. No distortion of lower symmetry was looked for, except any that an order of spins or orbitals brings, so the crystal may be unstable against one.", "The values with spin–orbit coupling rest on a further run, with no atom moved. All the others leave it out. In our tests on six compounds, our DFT code and VASP differed by 0.01 eV per atom on average in the coupling's effect on the formation energy.", "The hull is built from a list of measured and predicted phases of these elements, in the same method. Most of those were relaxed by a learned potential and then loosely by DFT, which in a few left the potential's cell as it was.", "Without spin–orbit coupling, which lowers free atoms of Tl, Pb, Bi and Po, the cohesive energy is too high.", "A label such as Pb1 counts that element's sites, in the structure's order.", "The formation energy is relative to bcc Cs, bcc Ba and fcc Pb.", "Our list of phases has no other structure of this formula, so none was compared."], "structure": {"cell": {"a": 20.684, "b": 9.363, "c": 6.755}, "sites": [["Cs", "8g", 0.1845, 0.1203, 0.25], ["Ba", "4c", 0, 0.3537, 0.25], ["Pb", "8e", 0.3495, 0, 0], ["Pb", "8g", 0.0763, 0.7327, 0.25]], "relaxed_in": "r²SCAN", "before_relaxation": {"source": "a calculated one from the Alexandria database", "space_group": "Cmcm", "cell": {"a": 20.812, "b": 9.356, "c": 6.859}, "sites": [["Cs", "8g", 0.1858, 0.1218, 0.25], ["Ba", "4c", 0, 0.3549, 0.25], ["Pb", "8e", 0.3497, 0, 0], ["Pb", "8g", 0.0766, 0.7349, 0.25]]}}, "values": {"formation_energy_eV_per_atom": -0.458, "energy_above_hull_meV_per_atom": 52, "cohesive_energy_eV_per_atom": 2.55, "band_gap_eV": 0.0, "states_at_fermi_level_per_eV_per_atom": null, "unenhanced_sommerfeld_coefficient_mJ_per_K2_per_mol_of_atoms": null, "density_g_per_cm3": 6.26, "volume_Å3_per_atom": 46.72, "magnetic_order": "none", "formation_energy_with_spin_orbit_eV_per_atom": -0.489, "band_gap_with_spin_orbit_eV": 0.0, "states_at_fermi_level_with_spin_orbit_per_eV_per_atom": null, "dimensions_of_bonding": 3, "is_polar": false, "nearest_neighbours_Å": {"Pb–Pb": 3.15, "Ba–Pb": 3.8, "Cs–Pb": 3.97}, "neighbours": {"Cs": "7 Pb at 3.97 to 4.28 Å, 4 Cs (2 at 4.06 and 2 at 4.96 Å) and 1 Ba at 4.40 Å [1 more Pb at 5.06 Å]", "Ba": "10 Pb (4 at 3.80, 4 at 3.81 and 2 at 3.88 Å), 2 Ba at 4.35 Å and 2 Cs at 4.40 Å", "Pb1": "4 Pb (2 at 3.15 and 2 at 3.38 Å), 2 Ba at 3.80 Å and 4 Cs (2 at 3.97 and 2 at 4.00 Å)", "Pb2": "3 Pb (2 at 3.15 and 1 at 3.16 Å), 3 Ba (2 at 3.81 and 1 at 3.88 Å) and 3 Cs (1 at 4.26 and 2 at 4.28 Å) [1 more Cs at 5.06 Å]"}, "lowest_mixture_of_other_formulas": [{"formula": "CsPb", "space_group": "I4_1/acd", "share_of_atoms": 0.571, "formation_energy_eV_per_atom": -0.406, "structure_is_by_analogy": true}, {"formula": "BaPb2", "space_group": "P-3m1", "share_of_atoms": 0.429, "formation_energy_eV_per_atom": -0.648, "structure_is_by_analogy": true}], "energy_above_that_mixture_meV_per_atom": 52}, "notes_on_the_results": {"notes": ["The relaxed crystal is itself among the listed phases, one from Alexandria.", "No moments survive from a start with parallel spins.", "It has no gap, as the valence and conduction bands overlap, by at least 0.12 eV.", "With spin–orbit coupling it has no gap, as the valence and conduction bands overlap by at least 0.09 eV. Without it there is none, as they overlap by at least 0.12 eV. The two overlaps come from different k-points, so a change in them needn't all be the coupling's.", "No value is given for the states at the Fermi level or the Sommerfeld coefficient, since the k-mesh may be too coarse for them."]}, "run_times": {"relaxation_and_ground_state": ["The learned potential PET-MAD, first guess at the structure, which DFT may not use (14 atoms): 9 s on 4 vCPUs (AMD EPYC).", "Our DFT code, r²SCAN single point, 2 runs (14 atoms): 28 s (48 k-points, light settings) and 44 s (16 k-points, spin-polarised) on 4 vCPUs (Intel Xeon).", "Our DFT code, r²SCAN single point (14 atoms, 48 k-points, spin-polarised, light settings): 11 s on 16 vCPUs (Intel Xeon).", "Our DFT code, r²SCAN relaxation, 2 runs (14 atoms): 37 s (64 k-points, 7 steps) and 52 s (144 k-points, 4 steps) on 16 vCPUs (Intel Xeon).", "Our DFT code, r²SCAN single point with band energies, 2 runs (14 atoms, 80 k-points): 17 s (bands at 15 k-points) and 41 s (bands at 84 k-points) on 16 vCPUs (Intel Xeon).", "Our DFT code, r²SCAN single point with density of states (14 atoms, 45 k-points, 360-point k-mesh for the density of states): 38 s on 16 vCPUs (Intel Xeon).", "Our DFT code, r²SCAN+SOC single point with density of states (14 atoms, 45 k-points, 360-point k-mesh for the density of states): 83 s on 16 vCPUs (Intel Xeon).", "Our DFT code, r²SCAN+SOC single point with band energies (14 atoms, 45 k-points, bands at 12 k-points): 48 s on 16 vCPUs (Intel Xeon).", "Together these used 93 vCPU-minutes."]}}